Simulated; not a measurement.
{"formula": "Er3CuSnS7", "space_group": "P6_3", "property": "point defect", "of": {"defect": "S vacancy", "site": ["S", "6c", 0.0817, 0.5592, 0.2521]}, "method": {"name": "DD-RSH-CAM supercell at one k-point, with the atoms held where r²SCAN left them after a search in PBEsol, and corrected for its size", "program": "VASP 6.6.1, with our DFT code for the band gap and the permittivities, and pydefect 0.10.1 for the correction", "known_error": "Seven anion vacancies' levels were 0.2 eV from measured ones on average."}, "notes": ["Only the nearest neighbours are listed, so longer bonds may be left out.", "The remaining notes are on the crystal's structure and ground state.", "Er is calculated as trivalent, with its 4f electrons held in the core, so their moment and levels are left out. Its PAW file is pslibrary's, regenerated with an added f projector that was set by agreement with VASP.", "r²SCAN puts Cu's and Ag's filled d levels too high, so such a compound's gap is typically 0.6 to 1.1 eV too narrow, and can close.", "The ground state's values with spin–orbit coupling are our DFT code's without it, plus the changes that VASP finds in r²SCAN, since our DFT code can't add it with our PAW files that hold 4f electrons in the core."], "caution": "Some of these results are doubtful; see the notes after them.", "values": {"host_band_gap_eV": 2.87, "stable_charges": [2, 0], "further_charges_may_be_stable": true, "transition_levels": [{"charges": "+2/0", "above_valence_band_eV": 1.15, "below_conduction_band_eV": 1.72}]}, "structure": {"cell": {"a": 9.634, "c": 6.234}, "sites": [["Er", "6c", 0.1553, 0.3604, 0], ["Cu", "2a", 0, 0, 0.1217], ["Sn", "2b", "1/3", "2/3", 0.4358], ["S", "2b", "1/3", "2/3", 0.8182], ["S", "6c", 0.0817, 0.5592, 0.2521], ["S", "6c", 0.1191, 0.2628, 0.5859]], "relaxed_in": "r²SCAN", "starting_structure": "a calculated one from the Materials Project"}, "ground_state": {"method": "r²SCAN", "program": "our DFT code", "energy_above_hull_meV_per_atom": 31, "magnetic_order_without_4f_moments": "none"}, "notes_on_the_results": {"notes": ["Charges from +2 to 0 were calculated, in a supercell of 48 atoms whose images lie 9.6 Å apart. There, at one mean-value k-point, away from Γ, VASP relaxed eight defect structures with PBEsol, and then, with r²SCAN, the best at each charge that the defect held. A relaxation stops, often at its first step in the second functional, once it is predicted to gain under 4 meV more in the first or 8 meV in the second, and that gain is counted. One that runs out of steps may have up to 50 meV left. The size correction (after Kumagai and Oba) uses a static permittivity of 14.8 to 16.1 by axis. Of three sites it is on the one that is lowest at a charge of +2, by 0.56 and 0.83 eV in PBEsol. Its other charges were started only there, and on another site its levels may differ.", "VASP then ran DD-RSH-CAM on three of the defect's structures and on the perfect cell, with the atoms held. Those are the states that were stable in r²SCAN or might become so, and the hybrid hasn't tested any other charge. The valence-band top is the perfect cell's highest level, moved by r²SCAN's step from its k-point to the true top, and the gap of 2.9 eV is DD-RSH-CAM's by our DFT code. These values leave out spin–orbit coupling, which narrows the ground state's gap by 0.02 eV. The 4f electrons of Er are held in the core, so any band edge, level or trapping that they would bring is left out. DD-RSH-CAM's share of exact exchange falls from 100% at short range to 14% at long range, which is the inverse of the crystal's electronic permittivity, and is half way between at 0.4 Å. In our tests DD-RSH-CAM gives Cu₂O its measured gap, but makes those of CuCl, CuBr and CuI 0.5 to 0.8 eV too wide.", "As the Fermi level rises through the gap, the defect's charge seems to go from +2 to 0. (+2/0) lies 1.15 eV above the valence-band top and 1.72 eV below the conduction-band bottom. It takes more than one electron at once (negative U), and there the charge +1 lies 0.39 eV higher. No negative state was found to be stable in the gap.", "Counting from the valence-band top, the study from r²SCAN's energies, in HSE06's gap of 2.5 eV, has (+2/0) at 0.74 eV. That puts (+2/0) 1.74 eV below HSE06's conduction-band bottom.", "At a charge of +2, one Sn atom nearby moves 1.0 Å away from the site, and then has 4 S at 2.35 to 2.53 Å. At a charge of 0, its nearest Sn (at first 2.40 Å away) moves about 0.6 Å inwards, and its 2 nearest Er (at first 2.83 to 2.86 Å away) move about 0.15 Å outwards.", "No run was made at a negative charge, since the search stops where PBEsol shows no level of the defect's own for more electrons, so such a state isn't ruled out.", "The study in r²SCAN has these doubts, which the hybrid hasn't tested. A separate search, for the crystal's doping limits, found this defect lower, with a formation energy at the valence-band top of 5.29 eV at a charge of −2, though perhaps on another site. So a stable charge or a level may be missing or wrong here."]}, "run_times": {"this_property": ["Our DFT code, r²SCAN DFPT permittivity and Born charges with their ground state (24 atoms, 45 k-points, 288-point k-mesh for the field's response in a reduced basis): 13 min on 16 vCPUs (Intel Xeon).", "Our DFT code, RPA@r²SCAN dielectric matrix at one q-point with its ground state (24 atoms, 2 k-points, 2,090 empty bands, 100 eV screening cutoff): 2.5 min on 16 vCPUs (Intel Xeon).", "Our DFT code, DD-RSH-CAM single point (24 atoms, 36 k-points): 3.7 min on 16 vCPUs (AMD EPYC).", "Our DFT code, DD-RSH-CAM's screened stand-in single point with band energies (24 atoms, 36 k-points, bands at 2 k-points): 10 min on 16 vCPUs (Intel Xeon).", "Our DFT code, r²SCAN single point (24 atoms, 36 k-points): 29 s on 4 vCPUs (Intel Xeon).", "Our DFT code, HSE06 single point with band energies (24 atoms, 36 k-points, bands at 2 k-points): 4.6 min on 16 vCPUs (AMD EPYC).", "Our DFT code, r²SCAN single point with band energies (24 atoms, 45 k-points, bands at 4 k-points): 57 s on 4 vCPUs (Intel Xeon).", "Our DFT code, r²SCAN DFPT Γ-point phonons, permittivity and Born charges with their ground state (24 atoms, 45 k-points, 288-point k-mesh for the field's response in a reduced basis): 19 min on 16 vCPUs (AMD EPYC).", "pydefect, finite-size charge corrections, 10 runs: 2 to 3 s each on 4 vCPUs, summing to 21 s.", "Its runs, timed or not, include those on the perfect crystal, and the semilocal search for the defect's structures."]}}